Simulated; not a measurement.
{"formula": "AgCrTe2", "space_group": "R3m", "property": "band gap and magnetic moments under pressure", "method": {"name": "r²SCAN+rVV10, from cells of slightly less and more volume with the shape and atoms relaxed, at 0 K", "program": "dft", "known_error": "In our tests of r²SCAN on nine mostly stiff crystals without moments, the gap's dE/d ln V was on average 1.0 eV from the measured one and its dE/dP 7 meV per GPa, though a soft crystal's error per GPa can be many times that, and those tests say nothing of a magnet's slopes."}, "notes": ["The remaining notes are on the crystal's structure and ground state.", "r²SCAN+rVV10 can choose the wrong magnetic order, or give one to a crystal that really has none."], "caution": "Some of these results are doubtful; see the notes after them.", "values": {"gap_slope_with_pressure_meV_per_GPa": -30.7, "gap_slope_with_log_volume_eV": 1.78, "least_direct_gap_slope_with_log_volume_eV": -2.54, "log_moment_slope_with_log_volume": 0.72, "hydrostatic_bulk_modulus_GPa": 57.9}, "structure": {"cell": {"a": 4.055, "c": 21.771}, "sites": [["Ag", "3a", 0, 0, 0], ["Cr", "3a", 0, 0, 0.1455], ["Te", "3a", 0, 0, 0.4091], ["Te", "3a", 0, 0, 0.877]], "relaxed_in": "r²SCAN+rVV10", "starting_structure": "a calculated one from the Materials Project"}, "ground_state": {"method": "r²SCAN+rVV10", "program": "dft", "energy_above_hull_meV_per_atom": 39, "band_gap_eV": 0.19, "band_gap_with_spin_orbit_eV": 0.0, "magnetic_order": "antiferromagnetic"}, "notes_on_the_results": {"notes": ["With 1% less and more volume (steps of 0.01 in ln V), and the shape and atoms relaxed, in the same magnetic order, the pressure changes by +0.59 and −0.57 GPa, which is a bulk modulus of 57.9 GPa. Each 1% of volume changes a by 0.42% and c by 0.16%.", "The r²SCAN+rVV10 gap changes by −18 meV when squeezed and by +17 meV when stretched, so dE/d ln V is 1.78 eV and dE/dP is −30.7 meV per GPa.", "The least direct gap changes by +26 meV when squeezed and by −25 meV when stretched, so its dE/d ln V is −2.54 eV and its dE/dP is 44.0 meV per GPa.", "The integral of the spin density's size, which is 0.99 μB per atom, changes by −0.71% when squeezed and by +0.72% when stretched, so d ln m/d ln V is 0.72.", "Spin–orbit coupling closes the gap in r²SCAN+rVV10, so these values, which leave it out, may be far off.", "The remaining notes are on the crystal's structure and ground state.", "Calculated moments can open a gap as narrow as this crystal's in one that is really a metal, as r²SCAN's do in TaSe₂, though a real gap may also be wider."]}, "run_times": {"this_property": ["r²SCAN+rVV10 relaxation in a fixed cell, 5 runs (8 atoms, 200 k-points, spin-polarised): from 8 s (1 step) to 22 s (4 steps) on 16 vCPUs (AMD EPYC), summing to 80 s.", "r²SCAN+rVV10 single point with band energies, 3 runs (8 atoms, 200 k-points, bands at 91 k-points, spin-polarised): 14 to 20 s each on 16 vCPUs (AMD EPYC), summing to 53 s.", "Together these used 35 vCPU-minutes."]}}